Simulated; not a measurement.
{"formula": "Ti2Pt2SnSi", "space_group": "Pm", "property": "Mössbauer parameters", "of": {"nucleus": "119Sn"}, "method": {"name": "r²SCAN", "program": "dft", "known_error": "In our tests its isomer shifts missed 27 measured ones by 0.12 mm/s on average, and its splittings were typically a quarter off, and too large for tin(II)."}, "notes": ["The parameters are for atoms at rest. Velocities are for the γ ray of 23.87 keV. The splitting has the sign of eQVzz, for the excited level's tabulated quadrupole moment Q of −132 mb (Stone, IAEA, INDC(NDS)-0833, 2021). A site's number counts its element's sites in the structure's order.", "The isomer shift is against CaSnO₃ or SnO₂, from the density at the nucleus by a straight line that is fitted to the measured shifts of 27 sites. How well it ranks similar crystals hasn't been tested.", "Spin–orbit coupling is left out, which can move the gradients at and beside Pt and Sn. In our tests it moved some heavy elements' by next to nothing, and Bi's in Bi₂Se₃ by over half.", "Where the asymmetry is near 1, the signs and Vzz's axis say little.", "The remaining notes are on the crystal's structure and ground state.", "In an intermetallic compound, boride, carbide or silicide of a transition metal, the gap in r²SCAN can be too wide as well as too narrow.", "With spin–orbit coupling a gap in r²SCAN is usually too narrow, so it needn't be nearer the real one than the gap without."], "caution": "The crystal's structure or ground state is in some doubt; see the notes after the results.", "structure": {"cell": {"a": 10.441, "b": 4.257, "c": 10.469, "beta": 109.44}, "sites": [["Ti", "1a", 0, 0, 0], ["Ti", "1a", 0.2426, 0, 0.7536], ["Ti", "1a", 0.4903, 0, 0.4848], ["Ti", "1a", 0.751, 0, 0.2467], ["Ti", "1b", 0.1201, 0.5, 0.3632], ["Ti", "1b", 0.3687, 0.5, 0.1199], ["Ti", "1b", 0.627, 0.5, 0.8765], ["Ti", "1b", 0.8658, 0.5, 0.6202], ["Pt", "1a", 0.239, 0, 0.9987], ["Pt", "1a", 0.4962, 0, 0.7466], ["Pt", "1a", 0.7326, 0, 0.4838], ["Pt", "1a", 0.9999, 0, 0.2391], ["Pt", "1b", 0.1178, 0.5, 0.6361], ["Pt", "1b", 0.3673, 0.5, 0.357], ["Pt", "1b", 0.635, 0.5, 0.1321], ["Pt", "1b", 0.882, 0.5, 0.8826], ["Sn", "1a", 0.4977, 0, -0.0001], ["Sn", "1a", 0.7478, 0, 0.7452], ["Sn", "1a", 0.9951, 0, 0.4955], ["Sn", "1b", 0.3669, 0.5, 0.6165], ["Si", "1a", 0.2455, 0, 0.243], ["Si", "1b", 0.1203, 0.5, 0.8757], ["Si", "1b", 0.619, 0.5, 0.3671], ["Si", "1b", 0.875, 0.5, 0.1223]], "relaxed_in": "r²SCAN", "starting_structure": "a calculated one from the Open Quantum Materials Database"}, "values": {"sites": {"Sn1": {"isomer_shift_mm_per_s": 1.47, "quadrupole_splitting_mm_per_s": 0.06, "Vzz_1e21_V_per_m2": -0.65, "asymmetry": 0.82, "Vzz_axis": "towards a neighbouring Pt"}, "Sn2": {"isomer_shift_mm_per_s": 1.47, "quadrupole_splitting_mm_per_s": -0.25, "Vzz_1e21_V_per_m2": 2.73, "asymmetry": 0.88, "Vzz_axis": "at 71° to its shortest bond (to Pt)"}, "Sn3": {"isomer_shift_mm_per_s": 1.48, "quadrupole_splitting_mm_per_s": -0.19, "Vzz_1e21_V_per_m2": 2.31, "asymmetry": 0.01, "Vzz_axis": "at 87° to its shortest bond (to Pt)"}, "Sn4": {"isomer_shift_mm_per_s": 1.46, "quadrupole_splitting_mm_per_s": -0.21, "Vzz_1e21_V_per_m2": 2.34, "asymmetry": 0.73, "Vzz_axis": "towards a neighbouring Pt"}}, "mean_isomer_shift_mm_per_s": 1.47}, "ground_state": {"method": "r²SCAN", "program": "dft", "energy_above_hull_meV_per_atom": 27, "magnetic_order": "none"}, "notes_on_the_results": {"notes": ["By Löwdin's projections, Sn2's valence shell holds 1.42 s and 3.21 p electrons, of which the p orbital along the axis of Vzz holds 1.06 electrons, and the two across it 1.07 each on average; Sn3's valence shell holds 1.43 s and 3.22 p electrons, of which the p orbital along the axis of Vzz holds 1.06 electrons, and the two across it 1.08 each on average; Sn4's valence shell holds 1.43 s and 3.21 p electrons, of which the p orbital along the axis of Vzz holds 1.07 electrons, and the two across it 1.07 each on average. These counts move charge from anions to cations, so they compare only between sites with like neighbours, and to about 0.03 electron. In our tests an imbalance of under 0.2 electron followed the gradient poorly. In a few test crystals an s electron was worth about +3.6 mm/s of shift, and a p electron −0.4.", "The remaining notes are on the crystal's structure and ground state.", "The ground state's band edges weren't searched for again with spin–orbit coupling, so its gap with that may be too wide."]}, "run_times": {"this_property": ["r²SCAN single point with electric field gradients (24 atoms, 84 k-points): 27 s on 16 vCPUs (AMD EPYC).", "r²SCAN single point (24 atoms, 84 k-points): 53 s on 16 vCPUs (Intel Xeon).", "Together these used 21 vCPU-minutes."]}}